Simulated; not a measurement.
{"formula": "C5H5F5O2Zn", "space_group": "P-1", "property": "orbital make-up of the electronic states", "method": {"name": "r²SCAN+rVV10, with Löwdin's projections of the states", "program": "our DFT code", "known_error": "In our tests on 61 crystals, our DFT code and VASP agreed within 0.05 eV on a centre and 1 point on a share nine times in ten, but another choice of orbitals often changes a share by 10 to 60% of itself, and typically moves a centre by 0.1 eV, or by 0.3 for an early metal's d and 0.7 for a metal's p."}, "notes": ["Our DFT code projects the states on free atoms' orbitals, made orthogonal by Löwdin's method, and our own script averages over energy, so counts and shares are approximate.", "A shell's centre is the mean energy of the middle 80% of its filled states, over all its element's atoms, and its marks are the means around their 10% and 90% points. Its count includes its share of the bonds, so a formally empty shell has one too.", "In our tests against measurement (in arXiv:1505.05245 and arXiv:2007.11150), r²SCAN put the d states of Zn and Cd 1.6 to 3.2 eV too high.", "Energies are from the valence-band top, and states are counted down to −12 eV, or −17 for Zn 3d. A shell may have gaps between its marks, so its centre is a mean and needn't be a level. Weight in a distant band can pull a mark far out, and the centre too.", "The shares of the highest filled and the lowest empty state are means over any states that are degenerate with them. Those within 0.3 eV can differ, since a flatter band nearby can outweigh that state.", "The rest of the states lies in shells that aren't named, such as most elements' outer s, or in no orbital, as between the atoms. Most metals' empty p shells aren't projected on, so their neighbours' counts and shares take in part of that weight.", "The remaining notes are on the crystal's structure and ground state.", "The gap in r²SCAN+rVV10 is typically 20 to 30% too narrow, by our tests."], "caution": "Some of these results are doubtful; see the notes after them.", "structure": {"cell": {"a": 9.345, "b": 9.309, "c": 9.716, "alpha": 63.23, "beta": 84.11, "gamma": 84.44}, "sites": [["Zn", "2i", 0.0785, 0.3812, 0.1691], ["Zn", "2i", 0.4128, 0.3198, 0.0947], ["H", "2i", 0.0495, 0.1063, 0.1941], ["H", "2i", 0.0815, 0.0904, 0.3752], ["H", "2i", 0.1765, 0.9701, 0.6291], ["H", "2i", 0.1723, 0.7989, 0.5981], ["H", "2i", 0.2061, 0.7773, 0.7813], ["H", "2i", 0.3285, 0.1287, 0.3706], ["H", "2i", 0.4013, 0.3733, 0.3923], ["H", "2i", 0.502, 0.1999, 0.5129], ["H", "2i", 0.4202, 0.6627, 0.6651], ["H", "2i", 0.4919, 0.9129, 0.6775], ["C", "2i", 0.0205, 0.1606, 0.2733], ["C", "2i", 0.1415, 0.8467, 0.6818], ["C", "2i", 0.1728, 0.2546, 0.6993], ["C", "2i", 0.1925, 0.4205, 0.6932], ["C", "2i", 0.2146, 0.4091, 0.854], ["C", "2i", 0.2837, 0.6335, 0.0888], ["C", "2i", 0.2961, 0.8026, 0.079], ["C", "2i", 0.313, 0.7972, 0.2378], ["C", "2i", 0.4291, 0.1853, 0.3138], ["C", "2i", 0.4804, 0.2787, 0.3925], ["O", "2i", 0.1139, 0.461, 0.9184], ["O", "2i", 0.1697, 0.5689, 0.1557], ["O", "2i", 0.3336, 0.3454, 0.9048], ["O", "2i", 0.3868, 0.5775, 0.0308], ["F", "2i", 0.0743, 0.5166, 0.6334], ["F", "2i", 0.0681, 0.1814, 0.8055], ["F", "2i", 0.137, 0.2746, 0.5619], ["F", "2i", 0.1783, 0.8968, 0.0185], ["F", "2i", 0.1938, 0.7513, 0.33], ["F", "2i", 0.294, 0.1618, 0.7347], ["F", "2i", 0.3074, 0.4834, 0.5954], ["F", "2i", 0.3408, 0.9433, 0.2183], ["F", "2i", 0.4227, 0.6937, 0.304], ["F", "2i", 0.4129, 0.873, 0.9864]], "relaxed_in": "r²SCAN+rVV10", "starting_structure": "a measured one from the Crystallography Open Database"}, "values": {"filled_shells": {"Zn 3d": {"electrons_per_atom": 9.9, "centre_eV": -5.26, "lower_mark_eV": -6.2, "upper_mark_eV": -4.1}, "H 1s": {"electrons_per_atom": 0.7, "centre_eV": -4.45, "lower_mark_eV": -9.6, "upper_mark_eV": -1.8}, "C 2p": {"electrons_per_atom": 2.3, "centre_eV": -5.33, "lower_mark_eV": -10.3, "upper_mark_eV": -1.3}, "O 2p": {"electrons_per_atom": 4.7, "centre_eV": -5.07, "lower_mark_eV": -9.1, "upper_mark_eV": -2.4}, "F 2p": {"electrons_per_atom": 5.1, "centre_eV": -6.58, "lower_mark_eV": -10.2, "upper_mark_eV": -4.7}}, "shares_within_0.3_eV_of_the_valence_band_top_percent": {"C 2p": 57, "H 1s": 10, "O 2p": 6, "Zn 3d": 5, "F 2p": 1, "the rest": 21}, "shares_within_0.3_eV_of_the_conduction_band_bottom_percent": {"C 2p": 52, "O 2p": 34, "F 2p": 5, "the rest": 9}, "shares_of_the_highest_filled_state_percent": {"C 2p": 56, "O 2p": 9, "H 1s": 9, "Zn 3d": 5, "F 2p": 1, "the rest": 20}, "shares_of_the_lowest_empty_state_percent": {"C 2p": 51, "O 2p": 33, "F 2p": 5, "the rest": 11}}, "ground_state": {"method": "r²SCAN+rVV10", "program": "our DFT code", "energy_above_hull_meV_per_atom": 354, "magnetic_order": "none"}, "notes_on_the_results": {"notes": ["What a shell has below the lowest energy that is counted, as in the 2s bands of N, O and F, is left out, so its count can be short. That limit may run through a band here, so the marks and centres of C 2p and F 2p may depend on it.", "The remaining notes are on the crystal's structure and ground state.", "The crystal's relaxation moved far from the starting structure.", "Its volume ends 10% smaller than in the measured structure from which it began. The calculation leaves out thermal and zero-point expansion."]}, "run_times": {"this_property": ["Our DFT code, r²SCAN+rVV10 single point with density of states (72 atoms, 3×3×3 k-mesh, 294-point k-mesh for the density of states): 4.9 min on 16 vCPUs (AMD EPYC)."]}}